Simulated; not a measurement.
{"formula": "Ti6ZnSb2", "space_group": "P-62m", "property": "relaxed structure and formation energy", "method": {"name": "r²SCAN", "program": "dft", "known_error": "On compounds other than oxides and halides in our tests, it missed measured formation enthalpies by 0.06 eV per atom and volumes by 1.6% on average. Its competing phases and elements may have used any of our builds. Put on one zero, their energies agreed within 0.13 meV per atom in nine of ten, but about one magnetic run in fifty ended in another state."}, "notes": ["A learned potential took the relaxation's first steps, and DFT finished it. No distortion of lower symmetry was looked for, except any that an order of spins or orbitals brings, so the crystal may be unstable against one.", "The values with spin–orbit coupling rest on a further run, with no atom moved. All the others leave it out.", "The hull is built from a list of measured and predicted phases of these elements, in the same method. Most of those were relaxed by a learned potential and then loosely by DFT, which in a few left the potential's cell as it was.", "In our tests the cohesive energies of 22 transition metals missed by 0.4 eV per atom on average, and a compound carries its elements' errors in proportion.", "The states at the Fermi level are averaged over about 0.1 eV.", "A label such as Ti1 counts that element's sites, in the structure's order.", "The formation energy is relative to ω-Ti (lower in r²SCAN than its usual form), hcp Zn and rhombohedral Sb.", "Our list of phases has no other structure of this formula, so none was compared."], "structure": {"cell": {"a": 7.164, "c": 3.636}, "sites": [["Ti", "3f", 0.3969, 0, 0], ["Ti", "3g", 0.7592, 0, 0.5], ["Zn", "1a", 0, 0, 0], ["Sb", "2d", "1/3", "2/3", 0.5]], "relaxed_in": "r²SCAN", "before_relaxation": {"source": "a calculated one from the Open Quantum Materials Database", "space_group": "P-62m", "cell": {"a": 7.185, "c": 3.63}, "sites": [["Ti", "3f", 0.3955, 0, 0], ["Ti", "3g", 0.7586, 0, 0.5], ["Zn", "1a", 0, 0, 0], ["Sb", "2d", "1/3", "2/3", 0.5]]}}, "values": {"formation_energy_eV_per_atom": -0.416, "energy_above_hull_meV_per_atom": 34, "cohesive_energy_eV_per_atom": 4.27, "band_gap_eV": 0.0, "states_at_fermi_level_per_eV_per_atom": 0.67, "unenhanced_sommerfeld_coefficient_mJ_per_K2_per_mol_of_atoms": 1.58, "density_g_per_cm3": 6.13, "volume_Å3_per_atom": 17.95, "magnetic_order": "none", "formation_energy_with_spin_orbit_eV_per_atom": -0.416, "band_gap_with_spin_orbit_eV": 0.0, "states_at_fermi_level_with_spin_orbit_per_eV_per_atom": 0.67, "dimensions_of_bonding": 3, "is_polar": false, "nearest_neighbours_Å": {"Ti–Zn": 2.51, "Ti–Sb": 2.78}, "neighbours": {"Ti1": "1 Zn at 2.84 Å, 4 Sb at 2.85 Å and 6 Ti (4 at 3.08 and 2 at 3.17 Å)", "Ti2": "2 Zn at 2.51 Å (93° apart), 2 Sb at 2.78 Å and 8 Ti (2 at 2.99, 4 at 3.08 and 2 at 3.17 Å)", "Zn": "9 Ti (6 at 2.51 and 3 at 2.84 Å) [tricapped trigonal prism]", "Sb": "9 Ti (3 at 2.78 and 6 at 2.85 Å)"}, "shortest_distances_of_other_pairs_Å": {"Zn–Zn": 3.64, "Sb–Sb": 3.64}, "lowest_mixture_of_other_formulas": [{"formula": "Ti3Sb", "space_group": "Pm-3n", "share_of_atoms": 0.444, "formation_energy_eV_per_atom": -0.444, "structure_is_from": "the Materials Project"}, {"formula": "Ti5ZnSb2", "space_group": "I4/mcm", "share_of_atoms": 0.444, "formation_energy_eV_per_atom": -0.503, "structure_is_from": "Alexandria"}, {"formula": "TiZn", "space_group": "P4/mmm", "share_of_atoms": 0.111, "formation_energy_eV_per_atom": -0.263, "structure_is_by_analogy": true}], "energy_above_that_mixture_meV_per_atom": 34}, "notes_on_the_results": {"notes": ["No lower state came from starting with parallel or opposed spins."]}, "run_times": {"relaxation_and_ground_state": ["The learned potential PET-MAD, first guess at the structure, which DFT may not use (9 atoms): 10 s on 4 vCPUs (AMD EPYC).", "r²SCAN single point, 9 runs: from 10 s (9 atoms, 250 k-points, light settings) to 44 s (9 atoms, 250 k-points, spin-polarised, light settings) on 4 vCPUs (AMD EPYC), summing to 3.4 min.", "r²SCAN single point, 3 runs (18 atoms, 180 k-points, spin-polarised, light settings): 35 to 55 s each on 16 vCPUs (AMD EPYC), summing to 2.1 min.", "r²SCAN relaxation (9 atoms, 270 k-points, 5 steps): 22 s on 4 vCPUs (AMD EPYC).", "r²SCAN single point with band energies (9 atoms, 396 k-points, bands at 132 k-points): 12 s on 16 vCPUs (AMD EPYC).", "r²SCAN single point with density of states (9 atoms, 128 k-points, 1,024-point k-mesh for the density of states): 19 s on 4 vCPUs (AMD EPYC).", "r²SCAN+SOC single point with density of states (9 atoms, 128 k-points, 1,024-point k-mesh for the density of states): 22 s on 16 vCPUs (AMD EPYC).", "Together these used 60 vCPU-minutes."]}}